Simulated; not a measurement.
{"formula": "In2ZrF6", "space_group": "P-3m1", "property": "band gap", "method": {"name": "HSE06, without phonons or spin–orbit coupling, but for the values that name the coupling", "program": "dft", "known_error": "In our tests on 31 oxides and halides of Zn, Cd, Ga, In, Ge, Sn or Sb, HSE06's gap was nearly always narrower than the measured one, by 0.55 eV on average."}, "caution": "The crystal's structure or ground state is in some doubt; see the notes after the results.", "values": {"band_gap_eV": 1.47, "gap_type": "indirect", "valence_top_at": "Γ", "conduction_bottom_at": "K", "least_direct_gap_eV": 2.56, "least_direct_gap_at": "Γ", "band_gap_with_spin_orbit_eV": 1.46}, "structure": {"cell": {"a": 5.74, "c": 6.372}, "sites": [["In", "2d", "1/3", "2/3", 0.4295], ["Zr", "1a", 0, 0, 0], ["F", "6i", 0.1642, 0.8358, 0.1847]], "relaxed_in": "r²SCAN+rVV10", "starting_structure": "a calculated one from the Alexandria database"}, "ground_state": {"method": "r²SCAN+rVV10", "program": "dft", "energy_above_hull_meV_per_atom": 69, "band_gap_eV": 1.11, "magnetic_order": "none"}, "notes_on_the_results": {"notes": ["The gap with spin–orbit coupling is HSE06's, less the 0.01 eV that the coupling takes from the gap in r²SCAN on this structure.", "The remaining notes are on the crystal's structure and ground state.", "The crystal's relaxation moved far from the starting structure."]}, "run_times": {"this_property": ["HSE06 single point with band energies (9 atoms, 5×5×5 k-mesh, bands at 3 k-points): 19 s on 16 vCPUs (AMD EPYC).", "r²SCAN single point, 2 runs (9 atoms): 5 s (4×4×4 k-mesh) and 9 s (288 k-points) on 4 vCPUs (AMD EPYC).", "r²SCAN single point with band energies, 2 runs (9 atoms, 4×4×4 k-mesh): 6 s (bands at 16 k-points) and 14 s (bands at 76 k-points) on 4 vCPUs (AMD EPYC).", "r²SCAN+SOC single point with band energies (9 atoms, 4×4×4 k-mesh, with a search for the band edges over many further k-points): 7 s on 16 vCPUs (AMD EPYC).", "Together these used 9.2 vCPU-minutes.", "Of these, the runs added for a study of the band edges with spin–orbit coupling (methods run: r²SCAN, r²SCAN+SOC) used 4.1 vCPU-minutes.", "A calculation may also rest on runs that weren't added for it."]}}